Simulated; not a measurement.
{"material": "amorphous SiO₂/largely crystalline HfO₂ with an oxide layer of Ga, at 10.9×10¹⁴ cations/cm²", "family": "thinner and thicker dipole layers between amorphous silica and largely crystalline hafnia", "design": {"dopant": "Ga", "codopant": null, "share": 50, "cations": 12}, "added_cations_1e14_per_cm2": {"Ga": 10.88}, "method": "Learned potentials made this structure. NEP89 quenched the two films, and PET-MAD relaxed them, and then, with every mass set to 25 u, melted the middle of the stack at 5000 K, held it at 3200 K for 4.5 ps, cooled it to 1400 K in 9 ps and then to 100 K, and relaxed it. r²SCAN at 500 eV (PAW, Γ point, dipole correction) then relaxed it for up to 12 steps, towards 0.12 eV/Å. Atoms tagged 0 stayed where the potentials put them, and those tagged 2 moved as one body. The undoped stacks' and crystalline oxides' values were calculated beforehand in the DFT code, with the same PAW files. A threshold shift is the vacuum step of a blank, which is the same stack with a layer of HfO₂, less this stack's. The blank's layer has as many cations as this one. What HSE06 adds to the blank is taken from a blank with eight. No cell was tested for whether bonds still join the silica to the hafnia.", "check_against_measurements": "At this dose the method failed its check. With La, Al and Y, mean shifts from the blank were 0.37 V off, where predicting no shift gives 0.29, though the three came out in the measured order. From the stack with no layer, which wasn't the check's zero, they were 0.20 V off. The measured values were interpolated or scaled from other doses, and the other elements and quantities are unchecked at this one. No measured shift was compared for Ga.", "limits": "There is no silicon channel, gate metal or fixed charge, and the layer was put at the interface by hand. The potentials have no explicit long-range electrostatics. PET-MAD's energies favour large dipoles more than r²SCAN's do, so it probably exaggerates differences between layers. The slab's free faces can set its gap. The melt's height is fixed by an assumed volume for each oxide, which the added thickness mostly repeats.", "note": "This is one small glass. Its step scatters from glass to glass by 0.6 to 1.2 V, depending on the layer, so only the mean of many is a prediction. A state's shares are as the DFT code divides it among the atoms, and another division would give other shares.", "zero_of_the_shifts": "The blank only adds HfO₂ to HfO₂, which should shift nothing, yet its vacuum step lies 0.41 ± 0.05 V from that of the stack with no layer, for an unknown cause. So the zero of these shifts is unsure by about that much, and those from the blank were mostly more negative than the measured ones.", "threshold_shift_of_all_cells_V": {"mean": 0.132, "standard_error": 0.076, "cells": 128, "mean_from_the_stack_with_no_layer": 0.542}, "r2SCAN": {"vacuum_step_hafnia_less_silica_eV": -2.612, "slab_gap_eV": 3.018, "highest_filled_state_shares": {"Si": 0.01, "O": 0.94, "Hf": 0.0, "Ga": 0.05}, "lowest_empty_state_shares": {"Si": 0.0, "O": 0.47, "Hf": 0.52, "Ga": 0.0}, "threshold_shift_V": 1.566, "largest_force_left_eV_per_angstrom": 0.094, "dopants": {"Ga": {"effective_coordination_number": 4.19, "oxygen_bond_angstrom": 1.876, "share_of_its_oxygens_on_Si": 0.29, "share_of_its_oxygens_on_Hf": 0.52}}, "Si_O_Si_bridges": 44, "oxygens_on_one_Si": 8, "O_O_bonds": 0}, "structure_from_the_learned_potentials": {"cell_angstrom": [10.5, 10.5, 30.0], "elements": "Si O O Si Si Si Si O O Si Si O Si O O O O O O Si O O Si O O O O Si O Si O Si O O O O O O Si O O O Si O Si O Si Si O Si O Si Si O O Si O O O O O O O Si O Si O O O O O O O O O Hf Hf Hf O O O Hf O Hf O Hf O Hf Hf Hf O O O Hf O O Hf Hf O O Hf Hf O O O Hf O O Hf O O Hf O O O O O Hf Hf O O Hf O O Hf O O Hf Hf O O O O O O O O O O O Hf O O O O O O Ga Ga O O O O O Ga O O Ga O Ga Ga O Ga Ga O O Ga O Ga Ga Ga O O O", "tags": "000110000011010101110110011001011111011101001111100011011110010010101010121212222212222122112112112121211122111211212122112212222111211211211122111111111111111111111111111111", "positions_angstrom": [[0.76, 0.581, 6.06], [4.452, 4.374, 8.226], [8.65, 3.185, 6.949], [3.496, 3.572, 12.246], [9.966, 5.163, 10.491], [4.683, 7.5, 6.759], [5.706, 1.906, 6.152], [0.191, 9.733, 6.766], [2.17, 0.05, 5.407], [8.631, 1.666, 6.36], [6.487, 7.16, 10.9], [4.936, 7.55, 10.613], [9.533, 9.768, 7.909], [9.158, 9.734, 17.232], [4.379, 6.017, 6.146], [0.694, 4.569, 11.398], [1.183, 1.844, 6.985], [1.569, 0.811, 10.163], [8.732, 5.153, 11.506], [8.652, 1.406, 12.182], [5.341, 3.475, 5.888], [6.334, 9.132, 13.958], [7.588, 5.306, 12.661], [3.704, 10.429, 7.662], [3.813, 7.754, 8.115], [1.299, 10.179, 15.352], [0.078, 6.644, 9.984], [9.352, 4.511, 7.553], [2.787, 3.875, 6.249], [1.301, 5.401, 12.692], [4.206, 8.718, 5.769], [6.367, 2.681, 13.238], [10.227, 9.709, 9.342], [5.125, 9.748, 9.434], [7.168, 2.072, 11.945], [8.29, 10.458, 12.751], [7.197, 1.58, 5.609], [7.393, 8.236, 11.73], [3.208, 4.404, 9.3], [6.32, 5.806, 11.773], [8.646, 0.603, 7.602], [3.76, 4.184, 10.776], [1.56, 3.396, 7.196], [2.054, 3.38, 8.742], [4.116, 8.44, 9.559], [2.624, 4.586, 13.167], [1.674, 6.896, 10.244], [2.939, 1.037, 10.981], [2.503, 8.343, 10.11], [7.62, 7.162, 7.908], [9.89, 1.242, 5.366], [4.726, 0.668, 8.692], [7.724, 9.012, 13.145], [2.666, 2.201, 12.075], [8.622, 8.436, 7.905], [0.218, 0.048, 10.627], [7.179, 6.877, 9.444], [4.047, 1.537, 9.868], [3.445, 10.224, 11.747], [9.582, 4.357, 9.149], [0.354, 4.46, 6.917], [0.568, 9.576, 11.879], [4.675, 0.869, 5.432], [4.265, 4.461, 6.601], [9.539, 1.147, 10.857], [3.661, 10.243, 6.037], [2.486, 5.858, 9.334], [8.454, 5.859, 7.324], [1.822, 6.78, 11.881], [5.608, 1.663, 7.769], [7.23, 4.015, 13.571], [6.298, 7.531, 7.021], [9.181, 0.757, 15.417], [6.56, 1.53, 24.631], [5.368, 1.073, 20.98], [5.122, 1.529, 23.105], [4.698, 1.418, 17.45], [10.377, 5.024, 23.101], [6.234, 10.278, 22.818], [9.005, 5.023, 24.569], [3.708, 6.784, 22.626], [10.372, 1.528, 23.102], [9.674, 2.038, 18.51], [5.12, 8.53, 23.111], [3.706, 10.282, 22.623], [7.707, 10.277, 24.203], [8.966, 3.268, 22.618], [0.905, 6.838, 20.465], [7.71, 6.776, 24.204], [7.711, 3.273, 24.201], [0.155, 7.74, 15.765], [0.181, 7.137, 18.632], [3.749, 8.534, 24.583], [2.099, 3.575, 17.183], [5.072, 4.871, 20.732], [8.96, 6.778, 22.619], [3.714, 10.07, 20.509], [8.283, 1.16, 17.193], [1.308, 8.529, 24.63], [10.344, 5.074, 20.953], [2.457, 6.778, 24.208], [9.413, 3.39, 20.263], [6.243, 3.277, 22.81], [10.242, 1.666, 20.979], [8.746, 3.045, 16.202], [3.155, 3.476, 20.453], [0.994, 3.276, 22.81], [6.566, 5.024, 24.631], [0.94, 1.213, 19.266], [4.587, 10.208, 18.674], [0.506, 4.932, 16.987], [2.459, 3.276, 24.205], [7.523, 2.656, 20.447], [7.428, 7.954, 18.395], [0.986, 6.778, 22.817], [10.127, 8.291, 20.949], [0.984, 10.279, 22.817], [4.137, 6.832, 20.5], [2.455, 10.28, 24.207], [9.001, 8.528, 24.574], [5.079, 8.612, 21.06], [7.364, 0.752, 21.023], [3.75, 1.529, 24.58], [3.715, 3.275, 22.622], [6.29, 3.906, 19.072], [6.235, 6.779, 22.82], [1.314, 5.026, 24.631], [10.371, 8.529, 23.103], [5.126, 5.026, 23.107], [7.93, 10.333, 19.48], [6.528, 2.288, 17.853], [2.633, 1.343, 20.521], [8.957, 10.279, 22.617], [2.55, 8.224, 20.477], [1.521, 3.376, 19.214], [6.561, 8.528, 24.634], [4.328, 3.002, 18.913], [5.979, 5.29, 17.727], [1.308, 1.532, 24.632], [6.351, 0.016, 16.785], [9.342, 8.808, 19.001], [6.269, 1.656, 14.49], [3.754, 5.027, 24.576], [9.0, 1.523, 24.576], [8.982, 8.608, 14.188], [4.675, 7.453, 18.751], [2.678, 7.706, 16.747], [2.242, 8.938, 12.284], [9.878, 2.384, 14.86], [7.958, 6.441, 13.696], [2.309, 1.339, 17.699], [0.537, 9.878, 19.061], [9.571, 2.356, 13.121], [1.098, 2.62, 15.552], [9.994, 9.546, 15.511], [8.567, 6.078, 16.293], [4.89, 3.202, 12.904], [4.216, 6.623, 17.145], [3.097, 5.223, 17.279], [5.725, 10.472, 14.927], [1.065, 6.747, 16.991], [5.6, 7.668, 16.407], [2.693, 8.918, 15.355], [7.054, 6.662, 17.066], [8.358, 4.448, 18.8], [0.285, 5.694, 13.873], [9.47, 6.781, 14.627], [3.934, 10.476, 15.681], [9.184, 4.555, 17.107], [2.308, 1.182, 15.747], [5.833, 8.916, 17.918], [3.687, 2.588, 16.143], [2.554, 5.492, 20.439], [2.912, 8.219, 13.77]]}, "structure_after_r2SCAN": {"cell_angstrom": [10.5, 10.5, 30.0], "elements": "Si O O Si Si Si Si O O Si Si O Si O O O O O O Si O O Si O O O O Si O Si O Si O O O O O O Si O O O Si O Si O Si Si O Si O Si Si O O Si O O O O O O O Si O Si O O O O O O O O O Hf Hf Hf O O O Hf O Hf O Hf O Hf Hf Hf O O O Hf O O Hf Hf O O Hf Hf O O O Hf O O Hf O O Hf O O O O O Hf Hf O O Hf O O Hf O O Hf Hf O O O O O O O O O O O Hf O O O O O O Ga Ga O O O O O Ga O O Ga O Ga Ga O Ga Ga O O Ga O Ga Ga Ga O O O", "tags": "000110000011010101110110011001011111011101001111100011011110010010101010121212222212222122112112112121211122111211212122112212222111211211211122111111111111111111111111111111", "positions_angstrom": [[0.76, 0.581, 6.06], [4.452, 4.374, 8.226], [8.65, 3.185, 6.949], [3.558, 3.57, 12.241], [9.993, 5.167, 10.478], [4.683, 7.5, 6.759], [5.706, 1.906, 6.152], [0.191, 9.733, 6.766], [2.17, 0.05, 5.407], [8.631, 1.666, 6.36], [6.521, 7.194, 10.893], [4.964, 7.574, 10.623], [9.533, 9.768, 7.909], [9.425, 9.804, 17.183], [4.379, 6.017, 6.146], [0.727, 4.56, 11.376], [1.183, 1.844, 6.985], [1.615, 0.823, 10.164], [8.777, 5.188, 11.515], [8.714, 1.46, 12.147], [5.341, 3.475, 5.888], [6.482, 9.108, 13.949], [7.642, 5.364, 12.671], [3.704, 10.429, 7.662], [3.813, 7.754, 8.115], [1.504, 10.212, 15.299], [0.101, 6.643, 9.969], [9.352, 4.511, 7.553], [2.787, 3.875, 6.249], [1.349, 5.386, 12.661], [4.206, 8.718, 5.769], [6.447, 2.739, 13.237], [10.25, 9.716, 9.335], [5.142, 9.749, 9.422], [7.237, 2.145, 11.934], [8.33, 10.52, 12.731], [7.197, 1.58, 5.609], [7.476, 8.269, 11.677], [3.217, 4.392, 9.296], [6.366, 5.862, 11.801], [8.646, 0.603, 7.602], [3.794, 4.162, 10.764], [1.56, 3.396, 7.196], [2.054, 3.38, 8.742], [4.14, 8.441, 9.551], [2.681, 4.596, 13.145], [1.694, 6.896, 10.23], [2.98, 1.042, 10.99], [2.53, 8.344, 10.123], [7.62, 7.162, 7.908], [9.89, 1.242, 5.366], [4.726, 0.668, 8.692], [7.849, 9.033, 13.088], [2.729, 2.194, 12.105], [8.622, 8.436, 7.905], [0.257, 0.062, 10.606], [7.186, 6.869, 9.441], [4.076, 1.544, 9.875], [3.495, 10.23, 11.748], [9.582, 4.357, 9.149], [0.354, 4.46, 6.917], [0.614, 9.603, 11.87], [4.675, 0.869, 5.432], [4.265, 4.461, 6.601], [9.584, 1.172, 10.823], [3.661, 10.243, 6.037], [2.515, 5.856, 9.344], [8.454, 5.859, 7.324], [1.828, 6.778, 11.87], [5.608, 1.663, 7.769], [7.288, 4.078, 13.589], [6.298, 7.531, 7.021], [9.39, 0.795, 15.334], [6.804, 1.555, 24.564], [5.63, 1.104, 20.921], [5.366, 1.554, 23.038], [4.939, 1.464, 17.366], [10.621, 5.049, 23.034], [6.478, 10.303, 22.751], [9.249, 5.048, 24.502], [3.952, 6.809, 22.559], [10.616, 1.554, 23.035], [9.931, 2.059, 18.441], [5.363, 8.555, 23.044], [3.95, 10.307, 22.556], [7.951, 10.302, 24.136], [9.21, 3.294, 22.551], [1.153, 6.867, 20.388], [7.954, 6.802, 24.136], [7.954, 3.299, 24.134], [0.316, 7.788, 15.68], [0.393, 7.172, 18.566], [3.993, 8.559, 24.516], [2.32, 3.611, 17.109], [5.326, 4.899, 20.681], [9.204, 6.804, 22.552], [3.948, 10.083, 20.427], [8.522, 1.21, 17.11], [1.552, 8.554, 24.563], [10.597, 5.104, 20.896], [2.701, 6.804, 24.141], [9.682, 3.424, 20.169], [6.487, 3.302, 22.743], [10.485, 1.694, 20.918], [8.99, 3.08, 16.141], [3.395, 3.494, 20.375], [1.238, 3.302, 22.743], [6.81, 5.05, 24.564], [1.186, 1.23, 19.201], [4.807, 10.25, 18.604], [0.744, 4.981, 16.93], [2.703, 3.302, 24.137], [7.787, 2.69, 20.374], [7.656, 8.018, 18.312], [1.23, 6.804, 22.75], [10.376, 8.32, 20.888], [1.228, 10.305, 22.75], [4.397, 6.846, 20.423], [2.699, 10.305, 24.14], [9.245, 8.554, 24.507], [5.32, 8.637, 21.0], [7.63, 0.798, 20.977], [3.994, 1.554, 24.512], [3.959, 3.3, 22.555], [6.544, 3.917, 19.017], [6.479, 6.805, 22.753], [1.557, 5.051, 24.563], [10.615, 8.554, 23.036], [5.37, 5.051, 23.04], [8.18, 10.367, 19.454], [6.774, 2.329, 17.774], [2.877, 1.363, 20.461], [9.2, 10.304, 22.549], [2.799, 8.239, 20.422], [1.754, 3.405, 19.163], [6.805, 8.553, 24.566], [4.591, 3.003, 18.869], [6.239, 5.321, 17.714], [1.552, 1.557, 24.565], [6.582, 0.042, 16.72], [9.586, 8.848, 18.932], [6.395, 1.702, 14.488], [3.998, 5.053, 24.508], [9.244, 1.549, 24.509], [9.154, 8.653, 14.086], [4.872, 7.514, 18.673], [2.862, 7.698, 16.664], [2.292, 8.931, 12.233], [10.1, 2.422, 14.769], [8.034, 6.502, 13.701], [2.525, 1.382, 17.634], [0.803, 9.895, 19.014], [9.646, 2.416, 13.064], [1.313, 2.639, 15.475], [10.192, 9.588, 15.411], [8.784, 6.116, 16.251], [4.954, 3.226, 12.919], [4.412, 6.656, 17.071], [3.401, 5.189, 17.243], [5.918, 10.49, 14.868], [1.226, 6.804, 16.894], [5.812, 7.677, 16.344], [2.881, 8.936, 15.278], [7.269, 6.692, 17.024], [8.627, 4.479, 18.738], [0.348, 5.65, 13.868], [9.593, 6.825, 14.563], [4.131, 10.471, 15.627], [9.419, 4.594, 17.034], [2.528, 1.206, 15.677], [6.05, 8.958, 17.825], [3.908, 2.602, 16.074], [2.806, 5.525, 20.366], [2.984, 8.19, 13.704]]}, "run_times": ["melt and quench of 2 cells with the learned potential PET-MAD, 64 runs (174 atoms): 2,351 to 6,699 s each on 4 vCPUs (AMD EPYC, Intel Xeon).", "r²SCAN relaxation, 128 runs (174 atoms): 99 to 1,350 s each on 16 vCPUs (AMD EPYC, Intel Xeon).", "HSE06 single point, 4 runs (174 atoms): 418 to 975 s each on 16 vCPUs (AMD EPYC, Intel Xeon)."]}